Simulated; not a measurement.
{"material": "Zr₃Cu₄Si₂ on GaN(0001)", "family": "contacts to nitride semiconductors", "design": {"semiconductor": "GaN", "face": "(0001)", "contact": "Zr3Cu4Si2"}, "name": "Zr₃Cu₄Si₂ on GaN(0001)", "semiconductor": "GaN", "semiconductor_face": "(0001)", "contact": "Zr3Cu4Si2", "contact_structure": "relaxed from COD 1539121", "contact_space_group": "P-62m", "spin": "none, so any magnetic order is left out", "terminating_element": null, "segregated_element": null, "method": "Periodic cells of alternating semiconductor and contact, each with two interfaces and its own orientation of the contact, which takes the strain. The learned potential PET-MAD chose each cell's endings and arrangement. Our DFT code then relaxed all but the semiconductor's middle in r²SCAN (PAW, 480 eV). A barrier joins r²SCAN's Fermi level to the bulk's HSE06 band edges through the electrostatic potential in that middle, with spin–orbit coupling in the valence edge. It is the named face's, and the interface energy is the mean of that face's and the opposite one's. The interface energy is against the bulk semiconductor and the strained contact, whose strain energy is the learned potential's, at the chemical potentials given, which are in the middle of any range that is left free, and against the pure element for any added atoms. That with no reservoir has each cell at the potentials that favour it least, of those that the two crystals allow. A relaxation has settled once its forces are under 0.12 eV/Å and the next step promises under 0.03 eV, or once they are under 0.35 eV/Å and two steps have gained under 0.03 eV.", "check_against_measurements": {"summary": "This method failed its comparison with measurements on such contacts. Against published electron barriers of 13 contacts on GaN and AlN, it was 1.16 eV off (root mean square), though studies of n-type and p-type layers differ by more than that among themselves. Within one study, the difference between two contacts was 1.00 eV off, which is worse than the 0.42 eV of predicting none. AlGaN₂, BN, most compounds and interface energies are unchecked. That comparison came before the search was made to favour stoichiometric faces, and a rerun of most of its cases was still worse than predicting none. The calculated gaps of GaN and AlN are 3.15 and 5.61 eV, against a measured 3.43 (Liu et al., MRS Proceedings) and 6.02 (Physical Review B 82, 075208, 2010). So these values are this method's, and aren't known to be a real contact's.", "properties": {}}, "notes": ["on this polar face the barrier is rough, as the potential's slope in the semiconductor's middle is followed in a straight line to the face", "every interface is clean and at 0 K; the search lets the outer 3 to 4 Å of each crystal mix, which for a reactive metal can take up most or all of the contact, as that may be only 11 Å thick", "the search is short and can miss the lowest arrangement, and the barriers have no image lowering or band bending", "the k-mesh is shifted to leave out the zone's centre, so states at a band's very edge aren't sampled; a negative barrier means that the Fermi level lies in the band, and its size is rough", "VASP supplied the band edges' small steps from the k-mesh to the true extrema, and the spin–orbit shift", "in choosing the cells, any more or less N than a stoichiometric face has was priced at whichever end of the semiconductor's range of chemical potentials favours it least", "the search could add or remove outer atoms, so the element that meets the contact needn't be the one that usually ends this face"], "caution": "Some of these results are doubtful; see the notes after them.", "electron_barrier_eV": 0.39, "hole_barrier_eV": 2.76, "hse06_band_gap_eV": 3.15, "interface_energy_J_per_m2": -0.42, "interface_energy_with_no_reservoir_J_per_m2": 1.61, "values_are": "means over the cells", "cells_without_a_result": 0, "barrier_standard_error_eV": 0.27, "barrier_standard_error_is": "from the 0.27 eV by which such a contact's cells usually scatter", "chemical_potentials_against_the_elements_eV": {"Ga": -0.65, "N": -0.65, "Zr": -0.57, "Cu": -0.42, "Si": -0.85}, "cells": [{"contact_face": "(0001)", "contact_strains_percent": [0.7, 0.7], "area_angstrom2": 35.2, "formula": "Cu12Ga32N37Si6Zr14", "electron_barrier_eV": 0.39, "hole_barrier_eV": 2.76, "interface_energy_J_per_m2": -0.42, "rough_electron_barrier_at_the_opposite_face_eV": 0.05, "depth_of_the_deepest_atom_whose_bonding_differs_from_the_bulks_angstrom": 5.5, "k_mesh": [6, 6, 1], "largest_force_eV_per_angstrom": 0.075, "relaxation_settled": true, "thickest_mixed_layer_angstrom": 1.6, "contact_atoms": 32, "contact_atoms_over_3.6_angstrom_from_the_semiconductors": 14, "structure_from_the_learned_potential": {"lattice_angstrom": [[6.377, 0.0, 0.0], [-3.188, 5.523, 0.0], [0.264, 0.08, 37.718]], "species": ["Cu", "Cu", "Cu", "Si", "Si", "N", "Zr", "Zr", "Zr", "N", "N", "N", "N", "Ga", "Ga", "Ga", "Ga", "N", "N", "N", "N", "Ga", "Ga", "Ga", "Ga", "N", "N", "N", "N", "Ga", "Ga", "Ga", "Ga", "N", "N", "N", "N", "Ga", "Ga", "Ga", "Ga", "N", "N", "N", "N", "Ga", "Ga", "Ga", "Ga", "N", "N", "N", "N", "Ga", "Ga", "Ga", "Ga", "N", "N", "N", "N", "Ga", "Ga", "Ga", "Ga", "Ga", "Ga", "Ga", "N", "N", "N", "N", "Ga", "Zr", "Zr", "N", "N", "N", "N", "Zr", "Cu", "Zr", "Zr", "Si", "Cu", "Si", "Cu", "Cu", "Zr", "Zr", "Zr", "Cu", "Si", "Si", "Cu", "Cu", "Cu", "Zr", "Zr", "Zr", "Cu"], "cartesian_positions_angstrom": [[0.817, 2.238, -14.759], [0.796, 5.108, -14.755], [-1.673, 3.664, -14.758], [3.167, 5.512, -14.55], [3.17, 1.828, -14.437], [-0.023, 3.675, -13.242], [2.081, 3.691, -12.698], [-1.047, 1.846, -12.694], [-1.101, 5.486, -12.69], [0.01, 0.002, -10.872], [3.125, 0.005, -10.746], [1.633, 2.819, -10.737], [4.814, 2.698, -10.736], [3.19, 1.84, -10.061], [1.565, 4.678, -10.023], [0.084, 1.836, -10.02], [-1.631, 4.533, -10.017], [3.191, 1.842, -8.125], [1.592, 4.624, -8.113], [0.023, 1.838, -8.11], [-1.604, 4.588, -8.109], [1.61, 2.774, -7.45], [3.177, 0.008, -7.449], [4.787, 2.746, -7.449], [0.003, 0.002, -7.437], [0.001, 0.001, -5.511], [4.786, 2.758, -5.518], [-0.003, 5.523, -5.518], [1.598, 2.765, -5.519], [1.593, 4.605, -4.858], [3.19, 1.842, -4.858], [-1.593, 4.6, -4.858], [0.005, 1.843, -4.858], [1.594, 4.602, -2.917], [3.188, 1.841, -2.917], [-1.594, 4.602, -2.917], [0.0, 1.841, -2.917], [0.0, 0.0, -2.277], [4.783, 2.761, -2.277], [0.0, 5.522, -2.277], [1.594, 2.761, -2.277], [0.0, 0.0, -0.32], [4.783, 2.761, -0.32], [0.0, 5.522, -0.32], [1.594, 2.761, -0.32], [1.594, 4.602, 0.32], [3.188, 1.841, 0.32], [-1.594, 4.602, 0.32], [0.0, 1.841, 0.32], [1.594, 4.602, 2.277], [3.188, 1.841, 2.277], [-1.594, 4.602, 2.277], [0.0, 1.841, 2.277], [0.0, 0.0, 2.917], [4.783, 2.761, 2.917], [0.0, 5.522, 2.917], [1.594, 2.761, 2.917], [-0.007, -0.004, 4.865], [4.792, 2.766, 4.894], [0.003, 5.502, 4.908], [1.577, 2.776, 4.909], [1.629, 4.624, 5.656], [3.184, 1.839, 5.186], [-1.63, 4.613, 5.62], [-0.008, 1.804, 5.618], [-1.548, 4.625, 8.064], [0.044, 1.863, 8.062], [1.542, 4.561, 8.182], [-0.019, 3.67, 8.919], [1.485, 0.852, 9.064], [3.265, 3.71, 9.231], [4.852, 0.998, 9.241], [3.03, 1.754, 9.622], [6.314, -0.034, 10.406], [-1.088, 3.035, 10.608], [3.5, 2.015, 11.708], [0.198, 1.858, 11.786], [-1.552, 4.675, 11.806], [1.854, 4.838, 12.072], [1.895, 0.982, 12.767], [0.294, 3.848, 13.01], [3.27, 3.772, 13.103], [5.06, 1.118, 13.138], [0.383, 0.128, 15.073], [0.993, 2.456, 15.138], [3.313, 1.839, 15.128], [-1.251, 3.693, 15.202], [1.017, 5.036, 15.26], [2.902, 3.763, 17.076], [2.119, 0.485, 17.202], [5.292, 1.449, 17.07], [0.257, 3.71, 17.196], [0.222, 0.066, 19.111], [3.445, 1.926, 19.103], [1.036, 5.119, 19.108], [1.039, 2.37, 19.122], [-1.343, 3.749, 19.112], [2.895, 3.741, 21.106], [2.112, 0.531, 21.091], [5.284, 1.458, 21.106], [0.244, 3.75, 21.052]]}, "structure_relaxed_in_r2scan": {"lattice_angstrom": [[6.377, 0.0, 0.0], [-3.188, 5.523, 0.0], [0.251, 0.063, 37.717]], "species": ["Cu", "Cu", "Cu", "Si", "Si", "N", "Zr", "Zr", "Zr", "N", "N", "N", "N", "Ga", "Ga", "Ga", "Ga", "N", "N", "N", "N", "Ga", "Ga", "Ga", "Ga", "N", "N", "N", "N", "Ga", "Ga", "Ga", "Ga", "N", "N", "N", "N", "Ga", "Ga", "Ga", "Ga", "N", "N", "N", "N", "Ga", "Ga", "Ga", "Ga", "N", "N", "N", "N", "Ga", "Ga", "Ga", "Ga", "N", "N", "N", "N", "Ga", "Ga", "Ga", "Ga", "Ga", "Ga", "Ga", "N", "N", "N", "N", "Ga", "Zr", "Zr", "N", "N", "N", "N", "Zr", "Cu", "Zr", "Zr", "Si", "Cu", "Si", "Cu", "Cu", "Zr", "Zr", "Zr", "Cu", "Si", "Si", "Cu", "Cu", "Cu", "Zr", "Zr", "Zr", "Cu"], "cartesian_positions_angstrom": [[0.852, 2.196, -14.762], [0.858, 5.091, -14.764], [-1.623, 3.649, -14.752], [3.218, 5.47, -14.56], [3.223, 1.818, -14.532], [-0.002, 3.645, -13.319], [2.093, 3.61, -12.742], [-1.053, 1.798, -12.724], [-0.971, 5.503, -12.74], [-0.004, 0.016, -10.817], [3.112, -0.001, -10.713], [1.626, 2.826, -10.715], [4.815, 2.696, -10.739], [3.186, 1.842, -10.084], [1.564, 4.681, -10.046], [0.079, 1.839, -10.032], [-1.652, 4.539, -10.048], [3.187, 1.842, -8.111], [1.585, 4.623, -8.099], [0.017, 1.842, -8.091], [-1.612, 4.586, -8.102], [1.606, 2.775, -7.463], [3.17, 0.005, -7.467], [4.782, 2.747, -7.461], [-0.003, 0.002, -7.453], [-0.004, 0.003, -5.505], [4.78, 2.76, -5.509], [-0.011, 5.525, -5.513], [1.593, 2.769, -5.51], [1.587, 4.608, -4.869], [3.184, 1.843, -4.869], [-1.6, 4.601, -4.868], [-0.0, 1.845, -4.869], [1.594, 4.602, -2.917], [3.188, 1.841, -2.917], [-1.594, 4.602, -2.917], [0.0, 1.841, -2.917], [0.0, 0.0, -2.277], [4.783, 2.761, -2.277], [0.0, 5.522, -2.277], [1.594, 2.761, -2.277], [0.0, 0.0, -0.32], [4.783, 2.761, -0.32], [0.0, 5.522, -0.32], [1.594, 2.761, -0.32], [1.594, 4.602, 0.32], [3.188, 1.841, 0.32], [-1.594, 4.602, 0.32], [0.0, 1.841, 0.32], [1.594, 4.602, 2.277], [3.188, 1.841, 2.277], [-1.594, 4.602, 2.277], [0.0, 1.841, 2.277], [0.0, 0.0, 2.917], [4.783, 2.761, 2.917], [0.0, 5.522, 2.917], [1.594, 2.761, 2.917], [-0.012, 0.006, 4.847], [4.787, 2.775, 4.876], [-0.002, 5.512, 4.889], [1.574, 2.784, 4.892], [1.622, 4.636, 5.66], [3.18, 1.847, 5.181], [-1.637, 4.625, 5.626], [-0.012, 1.813, 5.623], [-1.565, 4.629, 8.055], [0.036, 1.865, 8.053], [1.542, 4.577, 8.164], [-0.027, 3.682, 8.879], [1.475, 0.856, 9.003], [3.227, 3.738, 9.117], [4.865, 0.996, 9.16], [3.031, 1.772, 9.563], [6.291, -0.065, 10.428], [-1.054, 3.005, 10.601], [3.502, 2.023, 11.667], [0.231, 1.844, 11.744], [-1.609, 4.66, 11.733], [1.836, 4.847, 12.074], [1.972, 0.897, 12.749], [0.386, 3.77, 13.045], [3.26, 3.734, 13.074], [5.139, 1.125, 13.165], [0.414, 0.064, 15.067], [1.051, 2.376, 15.115], [3.379, 1.84, 15.12], [-1.217, 3.669, 15.151], [1.042, 4.998, 15.248], [2.904, 3.714, 17.095], [2.164, 0.43, 17.159], [5.352, 1.417, 17.052], [0.282, 3.672, 17.164], [0.264, 0.014, 19.1], [3.482, 1.866, 19.093], [1.075, 5.072, 19.088], [1.081, 2.321, 19.091], [-1.315, 3.701, 19.092], [2.917, 3.704, 21.103], [2.153, 0.47, 21.084], [5.34, 1.42, 21.088], [0.276, 3.702, 21.049]]}}], "notes_on_the_results": {"notes": ["in cell 1 one or more of the contact's atoms have at least four N neighbours, as in their nitride, which the mixed layer's thickness can miss; the barrier is that of this reacted interface", "in cell 1 the two interfaces together hold much more N than the semiconductor's formula gives, as the search could add and remove atoms; a real contact with less N to draw on could have another barrier", "in its cell the two crystals have mixed, so the interface isn't abrupt: the barrier there is that of the mixed layer found, and not of the contact's own crystal and face, and the interface energy includes the heat of that reaction, as far as this thin cell and short search let it go", "the search could add or remove atoms at the chemical potentials given, as if from a reservoir, and the interface energy includes what that gained; had the two crystals been their only source, with pure elements left over, the same cells would give 1.61 J/m², or less if those elements reacted in turn"]}, "run_times": ["structure search with the learned potential PET-MAD (101 atoms): 436 s on 16 vCPUs (Intel Xeon).", "r²SCAN relaxation in our DFT code (101 atoms): 81 s on 16 vCPUs (AMD EPYC).", "r²SCAN single point in our DFT code (101 atoms): 434 s on 16 vCPUs (AMD EPYC)."]}